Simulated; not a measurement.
{"formula": "BaTeSe3", "space_group": "P2_1/c", "property": "Bader charges", "method": {"name": "r²SCAN+rVV10, with Bader's analysis of the density", "program": "our DFT code", "known_error": "In our tests on over 100 crystals, our DFT code's and VASP's mean charges of an element differed by 0.01 e in the median, and by about 0.3 e at most, in perchlorates, where our DFT code's match a calculation with all the electrons."}, "notes": ["Sites are numbered by element in the order of the structure's list, and are given only where an element's atoms differ by 0.05 e or more.", "A Bader charge is not an oxidation state: in a salt it's usually smaller, and in an alloy it also counts how the atoms share the space.", "Our own script averages the atoms' charges, and gives any maximum of the density on a bond between two like atoms of a non-metal or metalloid to those atoms.", "Electrons between the atoms, as in an electride, count as an atom's unless the density has a maximum there.", "The values leave out spin–orbit coupling."], "caution": "The crystal's structure or ground state is in some doubt; see the notes after the results.", "structure": {"cell": {"a": 4.718, "b": 15.308, "c": 8.34, "beta": 90.95}, "sites": [["Ba", "4e", 0.2031, 0.1725, 0.0902], ["Te", "4e", 0.2241, 0.5788, 0.8404], ["Se", "4e", 0.2159, 0.1137, 0.4892], ["Se", "4e", 0.2814, 0.7245, 0.6884], ["Se", "4e", 0.346, 0.5055, 0.3846]], "relaxed_in": "r²SCAN+rVV10", "starting_structure": "a calculated one from the Alexandria database"}, "values": {"mean_charges_e": {"Ba": 1.46, "Te": 0.63, "Se": -0.7}, "charges_of_unlike_sites_e": {"Se1": -0.64, "Se2": -0.88, "Se3": -0.57}, "mean_basin_volumes_Å3": {"Ba": 26.9, "Te": 27.4, "Se": 32.1}}, "ground_state": {"method": "r²SCAN+rVV10", "program": "our DFT code", "energy_above_hull_meV_per_atom": 32, "magnetic_order": "none"}, "notes_on_the_results": {"notes": ["The remaining notes are on the crystal's structure and ground state.", "Started from a learned potential's guess instead, DFT relaxes the crystal into another form, with space group Pnma and 28.75 Å³ per atom, which is 31 meV per atom lower.", "The crystal lies 32 meV per atom above another structure of this formula, one built by analogy with a form of BaTeS₃, in space group Pnma."]}, "run_times": {"this_property": ["Our DFT code, r²SCAN+rVV10 single point with Bader charges (20 atoms, 162 k-points): 96 s on 16 vCPUs (Intel Xeon)."]}}